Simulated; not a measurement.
{"formula": "Ta5W3", "space_group": "Cmmm", "property": "plasma frequency and Fermi velocity", "method": {"name": "r²SCAN", "program": "The DFT code and BoltzTraP2 26.3.1", "known_error": "In our tests on 28 metals, its plasma frequencies missed the measured ones by 13% in the median and were mostly too high, most of all in the magnets Fe and FeSn, at 1.7 and 2.6 times the measured."}, "notes": ["BoltzTraP2 interpolated the bands from 1658 irreducible k-points. The sums over the Fermi surface are at 300 K, without spin–orbit coupling. The plasma frequency is Drude's, unscreened. All electrons are taken to have one mean free path λ, which isn't calculated. Correlations that make electrons heavier are left out."], "values": {"plasma_frequency_eV": 6.94, "rms_fermi_velocity_1e5_m_per_s": 5.9, "resistivity_times_mean_free_path_1e-16_ohm_m2": 6.63, "lowest_plasma_frequency_eV": 6.36, "highest_plasma_frequency_eV": 7.8, "resistivity_times_mean_free_path_along_best_axis_1e-16_ohm_m2": 5.32, "resistivity_times_mean_free_path_along_worst_axis_1e-16_ohm_m2": 7.91}, "structure": {"cell": {"a": 6.493, "b": 9.155, "c": 4.596}, "sites": [["Ta", "2a", 0, 0, 0], ["Ta", "4e", 0.25, 0.25, 0], ["Ta", "4h", 0.2545, 0, 0.5], ["W", "2b", 0.5, 0, 0], ["W", "4j", 0, 0.2479, 0.5]], "relaxed_in": "r²SCAN", "starting_structure": "a calculated one from the Alexandria database"}, "ground_state": {"method": "r²SCAN", "program": "dft", "energy_above_hull_meV_per_atom": 20, "magnetic_order": "none"}, "notes_on_the_results": {"notes": ["The plasma frequency is 7.80 eV along a, 6.58 along b and 6.36 along c, with a root mean square of 6.94. On their own k-mesh, these sums have 0.90 states per eV and atom at the Fermi level.", "The resistivity times λ is 5.32 × 10⁻¹⁶ Ω m² along a, 7.23 along b and 7.91 along c, with a harmonic mean of 6.63.", "The remaining notes are on the crystal's structure and ground state.", "Another structure of this formula, one from OQMD in space group P4/mmm, lies 18 meV per atom below the crystal."]}, "run_times": {"this_property": ["r²SCAN single point with band energies (8 atoms, 360 k-points, bands at 96 k-points): 23 s on 4 vCPUs (Intel Xeon).", "r²SCAN single point with band energies, 6 runs (8 atoms, 360 k-points): from 9 s (bands at 320 k-points) to 43 s (bands at 1,658 k-points) on 16 vCPUs, summing to 1.7 min.", "BoltzTraP2, band interpolation and Boltzmann transport, 4 runs (8 atoms, 9 bands): from 10 s (96 irreducible k-points) to 29 s (1,658 irreducible k-points) on 4 vCPUs (AMD EPYC), summing to 62 s.", "Together these used 33 vCPU-minutes."]}}